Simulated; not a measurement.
{"material": "amorphous SiO₂/largely crystalline HfO₂ with an oxide layer of 75% Li and 25% Th", "family": "dipole layers between amorphous silica and largely crystalline hafnia", "design": {"dopant": "Th", "codopant": "Li", "share": 75}, "added_cations_1e14_per_cm2": {"Li": 5.44, "Th": 1.81}, "method": "Learned potentials made this structure. NEP89 quenched the two films, and PET-MAD relaxed them, and then, with every mass set to 25 u, melted the middle of the stack at 5000 K, held it at 3200 K for 4.5 ps, cooled it to 1400 K in 9 ps and then to 100 K, and relaxed it. r²SCAN at 500 eV (PAW, Γ point, dipole correction) then relaxed it for up to 12 steps, towards 0.12 eV/Å. Atoms tagged 0 stayed where the potentials put them, and those tagged 2 moved as one body. The undoped stacks' and crystalline oxides' values were calculated beforehand in the DFT code, with the same PAW files. A threshold shift is the vacuum step of a blank, which is the same stack with a layer of HfO₂, less this stack's.", "check_against_measurements": "This method missed its check: for six elements, differences between mean shifts were 0.32 V off, where 0.25 was allowed and predicting no change gives 0.44. That supports a large change's direction, and not its size. The other quantities are unchecked. No measured shift was compared for Li. No measured shift was compared for Th.", "limits": "There is no silicon channel, gate metal or fixed charge, and the layer was put at the interface by hand. The potentials have no explicit long-range electrostatics. PET-MAD's energies favour large dipoles more than r²SCAN's do, so it probably exaggerates differences between layers. The slab's free faces can set its gap. The melt's height is fixed by an assumed volume for each oxide, which the added thickness mostly repeats.", "note": "This is one small glass. Its step scatters from glass to glass by 0.6 to 1.2 V, depending on the layer, so only the mean of many is a prediction. A state's shares are as the DFT code divides it among the atoms, and another division would give other shares.", "zero_of_the_shifts": "The blank only adds HfO₂ to HfO₂, which should shift nothing, yet its vacuum step lies 0.26 ± 0.05 V from that of the stack with no layer, for an unknown cause. So the zero of these shifts is unsure by about that much, and those from the blank were mostly more negative than the measured ones.", "threshold_shift_of_all_cells_V": {"mean": -0.895, "standard_error": 0.072, "cells": 128, "mean_from_the_stack_with_no_layer": -0.631}, "r2SCAN": {"vacuum_step_hafnia_less_silica_eV": -1.153, "slab_gap_eV": 4.343, "highest_filled_state_shares": {"O": 0.96, "Si": 0.0, "Hf": 0.04, "Th": 0.0, "Li": 0.0}, "lowest_empty_state_shares": {"O": 0.5, "Si": 0.01, "Hf": 0.45, "Th": 0.03, "Li": 0.02}, "threshold_shift_V": -0.846, "largest_force_left_eV_per_angstrom": 0.095, "dopants": {"Li": {"effective_coordination_number": 3.23, "oxygen_bond_angstrom": 1.998, "share_of_its_oxygens_on_Si": 0.35, "share_of_its_oxygens_on_Hf": 0.8}, "Th": {"effective_coordination_number": 5.72, "oxygen_bond_angstrom": 2.367, "share_of_its_oxygens_on_Si": 0.5, "share_of_its_oxygens_on_Hf": 0.67}}, "Si_O_Si_bridges": 43, "oxygens_on_one_Si": 11, "O_O_bonds": 0}, "HSE06_on_that_structure": {"vacuum_step_hafnia_less_silica_eV": -1.243, "slab_gap_eV": 5.378}, "structure_from_the_learned_potentials": {"cell_angstrom": [10.5, 10.5, 28.0], "elements": "O O O O Si O O Si O O O Si O O Si O O Si O O O O O O O O O O Si O Si O Si O O Si O Si O O O O Si O Si O O Si O O Si Si Si O O Si O O O O O Si Si O Si Si O Si Si Si O O O O O O O O O O O Hf Hf O Hf Hf O O O O O O O O O O O O O Hf O Hf O Hf O O O Hf O O O O Hf O O O O O Hf O Hf O Hf Hf Hf Hf Hf Hf Hf Hf O O O Hf Hf O O Hf O O O Hf O Hf O Th O Th Li Li Li O Li Li O O O O Li", "tags": "101111010100111100110011010010011000100010010101010101110000000101001001112111112221212111222121222222121211122211112212112111112122122222221112111111111111111", "positions_angstrom": [[1.397, 1.799, 10.187], [8.316, 8.392, 5.557], [4.654, 4.559, 12.703], [1.758, 10.467, 11.989], [2.526, 1.273, 11.291], [6.856, 4.97, 11.267], [6.318, 6.711, 5.378], [3.475, 3.656, 13.335], [1.421, 1.264, 5.632], [6.322, 0.801, 10.27], [6.534, 1.057, 6.057], [5.37, 5.598, 6.07], [5.098, 8.913, 10.266], [4.324, 5.804, 10.046], [9.269, 7.643, 10.946], [7.43, 2.548, 12.041], [9.181, 1.003, 5.698], [1.27, 0.757, 8.929], [8.134, 0.125, 12.175], [5.796, 0.611, 12.925], [0.269, 9.429, 5.833], [5.67, 9.144, 5.865], [8.633, 7.364, 12.413], [2.814, 8.126, 11.399], [2.613, 5.385, 7.673], [5.08, 7.109, 11.961], [7.86, 4.992, 8.234], [8.038, 2.604, 7.415], [6.715, 4.59, 16.315], [3.978, 0.631, 5.833], [2.709, 4.539, 6.289], [9.427, 6.266, 10.097], [4.13, 7.537, 10.5], [3.137, 3.019, 6.586], [5.168, 0.045, 8.13], [8.206, 8.943, 8.457], [1.335, 9.758, 9.559], [0.126, 0.5, 6.216], [1.202, 4.577, 5.697], [2.591, 0.856, 8.002], [2.935, 2.456, 12.308], [9.595, 8.329, 7.879], [6.825, 8.054, 6.14], [3.323, 7.591, 8.983], [2.78, 1.459, 6.501], [3.772, 0.697, 10.449], [8.992, 4.563, 5.895], [5.803, 5.671, 12.334], [10.44, 6.802, 5.904], [9.794, 8.654, 16.924], [10.389, 5.257, 6.377], [1.582, 9.097, 11.018], [3.793, 6.082, 8.514], [0.179, 8.375, 11.353], [9.026, 3.728, 10.152], [6.85, 1.012, 11.771], [3.939, 5.173, 5.401], [8.042, 10.459, 7.892], [7.034, 8.044, 7.769], [0.086, 0.824, 7.828], [4.993, 6.322, 7.471], [9.786, 8.22, 6.263], [7.77, 4.099, 6.885], [8.335, 8.685, 10.061], [9.235, 4.966, 9.104], [5.04, 10.434, 9.737], [6.305, 4.276, 6.226], [5.329, 0.082, 6.508], [8.094, 3.943, 11.483], [7.97, 1.132, 6.78], [10.423, 5.112, 8.012], [3.045, 7.066, 15.374], [7.863, 5.281, 17.396], [3.723, 3.542, 18.86], [5.535, 6.847, 22.567], [4.033, 9.103, 17.302], [8.645, 3.28, 19.013], [5.376, 8.663, 14.935], [1.59, 9.731, 15.264], [2.305, 1.859, 17.178], [8.297, 1.595, 20.805], [1.577, 8.592, 22.194], [4.164, 10.343, 21.094], [6.03, 3.301, 16.979], [9.411, 3.345, 21.094], [4.415, 7.141, 16.921], [5.575, 5.09, 20.611], [1.668, 10.026, 18.397], [0.319, 6.876, 14.189], [9.318, 7.08, 18.945], [7.976, 6.841, 22.62], [2.725, 10.343, 22.618], [3.048, 5.094, 20.806], [2.113, 4.533, 13.627], [0.284, 6.845, 22.566], [6.411, 8.088, 17.475], [5.535, 3.343, 22.569], [0.327, 8.591, 20.609], [2.725, 3.343, 22.622], [1.576, 5.093, 22.194], [7.976, 10.342, 22.618], [6.829, 8.592, 22.195], [6.625, 0.494, 18.117], [1.577, 1.591, 22.194], [2.861, 4.742, 16.68], [0.325, 5.094, 20.608], [0.775, 3.92, 18.247], [2.639, 10.465, 16.737], [3.966, 6.508, 18.755], [3.048, 1.594, 20.805], [8.299, 8.592, 20.805], [8.296, 5.094, 20.804], [8.793, 5.834, 14.057], [9.17, 2.043, 16.758], [1.436, 6.857, 17.931], [10.232, 4.935, 15.626], [7.976, 3.344, 22.621], [5.575, 1.585, 20.612], [5.833, 9.962, 16.637], [0.325, 1.584, 20.61], [1.675, 5.65, 15.215], [8.361, 7.445, 15.257], [6.828, 1.591, 22.196], [0.462, 8.466, 18.572], [8.294, 1.312, 18.509], [2.344, 5.124, 18.684], [3.952, 2.95, 16.866], [9.625, 3.931, 17.31], [4.162, 3.344, 21.098], [8.191, 7.349, 17.318], [2.725, 6.842, 22.619], [5.576, 8.591, 20.611], [7.229, 0.046, 15.305], [9.414, 10.344, 21.093], [6.828, 5.093, 22.196], [3.048, 8.593, 20.804], [0.285, 3.345, 22.564], [4.163, 6.845, 21.095], [5.535, 10.344, 22.567], [0.284, 10.343, 22.566], [9.137, 4.42, 12.647], [10.469, 8.66, 15.04], [7.757, 4.164, 15.118], [9.413, 6.844, 21.092], [3.978, 2.998, 14.708], [8.526, 1.725, 14.418], [9.432, 10.318, 19.009], [7.072, 8.898, 13.563], [7.087, 4.634, 19.271], [3.899, 7.911, 13.891], [4.77, 1.307, 14.311], [4.469, 0.914, 16.19], [1.528, 1.582, 18.99], [0.472, 3.506, 12.82], [5.653, 5.764, 16.133], [10.275, 1.94, 13.455], [6.77, 6.106, 13.572], [9.378, 9.878, 14.098], [10.193, 0.242, 12.511]]}, "structure_after_r2SCAN": {"cell_angstrom": [10.5, 10.5, 28.0], "elements": "O O O O Si O O Si O O O Si O O Si O O Si O O O O O O O O O O Si O Si O Si O O Si O Si O O O O Si O Si O O Si O O Si Si Si O O Si O O O O O Si Si O Si Si O Si Si Si O O O O O O O O O O O Hf Hf O Hf Hf O O O O O O O O O O O O O Hf O Hf O Hf O O O Hf O O O O Hf O O O O O Hf O Hf O Hf Hf Hf Hf Hf Hf Hf Hf O O O Hf Hf O O Hf O O O Hf O Hf O Th O Th Li Li Li O Li Li O O O O Li", "tags": "101111010100111100110011010010011000100010010101010101110000000101001001112111112221212111222121222222121211122211112212112111112122122222221112111111111111111", "positions_angstrom": [[1.383, 1.78, 10.192], [8.316, 8.392, 5.557], [4.511, 4.512, 12.642], [1.73, 10.41, 11.983], [2.497, 1.206, 11.284], [6.764, 4.866, 11.189], [6.318, 6.711, 5.378], [3.39, 3.574, 13.334], [1.421, 1.264, 5.632], [6.294, 0.769, 10.216], [6.534, 1.057, 6.057], [5.37, 5.598, 6.07], [5.089, 8.885, 10.293], [4.278, 5.782, 10.046], [9.224, 7.613, 10.947], [7.377, 2.471, 11.968], [9.181, 1.003, 5.698], [1.27, 0.757, 8.929], [8.031, 0.024, 12.142], [5.696, 0.557, 12.85], [0.269, 9.429, 5.833], [5.67, 9.144, 5.865], [8.528, 7.291, 12.367], [2.766, 8.068, 11.378], [2.613, 5.385, 7.673], [5.055, 7.052, 11.943], [7.86, 4.992, 8.234], [8.038, 2.604, 7.415], [6.497, 4.328, 16.234], [3.978, 0.631, 5.833], [2.709, 4.539, 6.289], [9.433, 6.253, 10.091], [4.103, 7.513, 10.495], [3.137, 3.019, 6.586], [5.168, 0.045, 8.13], [8.206, 8.943, 8.457], [1.313, 9.745, 9.552], [0.126, 0.5, 6.216], [1.202, 4.577, 5.697], [2.591, 0.856, 8.002], [2.911, 2.36, 12.313], [9.595, 8.329, 7.879], [6.825, 8.054, 6.14], [3.343, 7.6, 8.964], [2.78, 1.459, 6.501], [3.733, 0.638, 10.427], [8.992, 4.563, 5.895], [5.712, 5.557, 12.265], [10.44, 6.802, 5.904], [9.597, 8.409, 16.853], [10.389, 5.257, 6.377], [1.541, 9.06, 11.006], [3.793, 6.082, 8.514], [0.131, 8.354, 11.367], [8.999, 3.698, 10.108], [6.782, 0.946, 11.729], [3.939, 5.173, 5.401], [8.042, 10.459, 7.892], [7.034, 8.044, 7.769], [0.086, 0.824, 7.828], [4.993, 6.322, 7.471], [9.786, 8.22, 6.263], [7.77, 4.099, 6.885], [8.315, 8.664, 10.052], [9.235, 4.966, 9.104], [5.012, 10.399, 9.724], [6.305, 4.276, 6.226], [5.329, 0.082, 6.508], [8.027, 3.863, 11.418], [7.97, 1.132, 6.78], [10.423, 5.112, 8.012], [2.885, 6.831, 15.341], [7.643, 5.051, 17.288], [3.492, 3.243, 18.778], [5.254, 6.532, 22.457], [3.838, 8.866, 17.212], [8.385, 3.003, 18.915], [5.2, 8.437, 14.804], [1.406, 9.436, 15.165], [2.118, 1.59, 17.07], [8.016, 1.28, 20.694], [1.296, 8.277, 22.083], [3.882, 10.029, 20.984], [5.861, 3.048, 16.973], [9.13, 3.03, 20.984], [4.238, 6.899, 16.885], [5.294, 4.775, 20.501], [1.446, 9.718, 18.274], [0.13, 6.644, 14.158], [9.095, 6.791, 18.839], [7.695, 6.526, 22.509], [2.444, 10.028, 22.508], [2.767, 4.779, 20.695], [1.996, 4.374, 13.658], [0.003, 6.53, 22.455], [6.19, 7.832, 17.36], [5.254, 3.028, 22.458], [0.046, 8.276, 20.498], [2.444, 3.028, 22.511], [1.295, 4.778, 22.083], [7.695, 10.028, 22.507], [6.548, 8.277, 22.084], [6.392, 0.215, 18.011], [1.296, 1.276, 22.083], [2.637, 4.429, 16.615], [0.044, 4.779, 20.497], [0.546, 3.579, 18.177], [2.432, 10.199, 16.63], [3.692, 6.244, 18.683], [2.767, 1.28, 20.694], [8.018, 8.278, 20.694], [8.015, 4.779, 20.693], [8.656, 5.613, 14.07], [8.976, 1.778, 16.683], [1.173, 6.51, 17.733], [10.005, 4.703, 15.592], [7.695, 3.03, 22.511], [5.294, 1.27, 20.501], [5.621, 9.726, 16.494], [0.044, 1.269, 20.499], [1.478, 5.463, 15.247], [8.176, 7.279, 15.173], [6.547, 1.276, 22.085], [0.261, 8.15, 18.466], [8.058, 1.027, 18.406], [2.109, 4.799, 18.588], [3.769, 2.68, 16.784], [9.396, 3.658, 17.254], [3.881, 3.029, 20.987], [7.976, 7.109, 17.224], [2.444, 6.528, 22.508], [5.295, 8.276, 20.501], [7.04, -0.199, 15.197], [9.132, 10.029, 20.982], [6.547, 4.778, 22.085], [2.767, 8.278, 20.694], [0.004, 3.03, 22.453], [3.882, 6.53, 20.984], [5.254, 10.029, 22.457], [0.003, 10.028, 22.455], [9.058, 4.337, 12.584], [10.244, 8.443, 14.963], [7.532, 3.913, 15.03], [9.132, 6.529, 20.982], [3.953, 2.893, 14.669], [8.365, 1.489, 14.363], [9.171, 10.02, 18.898], [6.887, 8.702, 13.433], [6.786, 4.306, 19.143], [3.752, 7.649, 13.835], [4.595, 1.148, 14.199], [4.26, 0.667, 16.042], [1.243, 1.31, 18.841], [0.338, 3.368, 12.847], [5.401, 5.471, 16.053], [10.143, 1.787, 13.44], [6.669, 5.941, 13.513], [9.224, 9.718, 14.039], [10.101, 0.103, 12.504]]}, "run_times": ["melt and quench of 2 cells with the learned potential PET-MAD, 64 runs (159 atoms): 2,558 to 6,768 s each on 4 vCPUs (AMD EPYC, Intel Xeon).", "r²SCAN relaxation, 128 runs (159 atoms): 116 to 1,027 s each on 16 vCPUs (AMD EPYC, Intel Xeon).", "HSE06 single point, 4 runs (159 atoms): 545 to 753 s each on 16 vCPUs (Intel Xeon)."]}